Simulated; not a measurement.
{"material": "amorphous SiO₂/largely crystalline HfO₂ with an oxide layer of 50% Ho and 50% Tl", "family": "dipole layers between amorphous silica and largely crystalline hafnia", "design": {"dopant": "Ho", "codopant": "Tl", "share": 50}, "added_cations_1e14_per_cm2": {"Ho": 3.63, "Tl": 3.63}, "method": "Learned potentials made this structure. NEP89 quenched the two films, and PET-MAD relaxed them, and then, with every mass set to 25 u, melted the middle of the stack at 5000 K, held it at 3200 K for 4.5 ps, cooled it to 1400 K in 9 ps and then to 100 K, and relaxed it. r²SCAN in our DFT code at 500 eV (PAW, Γ point, dipole correction) then relaxed it for up to 12 steps, towards 0.12 eV/Å. Atoms tagged 0 stayed where the potentials put them, and those tagged 2 moved as one body. The undoped stacks' and crystalline oxides' values were calculated beforehand in our DFT code, with the same PAW files. A threshold shift is the vacuum step of a blank, which is the same stack with a layer of HfO₂, less this stack's. The learned potential is poor for open 4f shells, so it melted Y in place of Ho, and only the DFT relaxation tells the two apart. There Ho is trivalent, with its 4f electrons held in the core, so their levels are left out of the gap.", "check_against_measurements": "This method missed its check: for six elements, differences between mean shifts were 0.32 V off, where 0.25 was allowed and predicting no change gives 0.44. That supports a large change's direction, and not its size. The other quantities are unchecked. No measured shift was compared for Ho. No measured shift was compared for Tl.", "limits": "There is no silicon channel, gate metal or fixed charge, and the layer was put at the interface by hand. The potentials have no explicit long-range electrostatics. PET-MAD's energies favour large dipoles more than r²SCAN's do, so it probably exaggerates differences between layers. The slab's free faces can set its gap. The melt's height is fixed by an assumed volume for each oxide, which the added thickness mostly repeats.", "note": "This is one small glass. Its step scatters from glass to glass by 0.6 to 1.2 V, depending on the layer, so only the mean of many is a prediction. A state's shares are as our DFT code divides it among the atoms, and another division would give other shares.", "caution": "Some of these results are doubtful; see the notes after them.", "zero_of_the_shifts": "The blank only adds HfO₂ to HfO₂, which should shift nothing, yet its vacuum step lies 0.26 ± 0.05 V from that of the stack with no layer, for an unknown cause. So the zero of these shifts is unsure by about that much, and those from the blank were mostly more negative than the measured ones.", "threshold_shift_of_all_cells_V": {"mean": -0.807, "standard_error": 0.076, "cells": 126, "mean_from_the_stack_with_no_layer": -0.536}, "r2SCAN": {"vacuum_step_hafnia_less_silica_eV": -1.144, "slab_gap_eV": 3.776, "highest_filled_state_shares": {"Si": 0.02, "O": 0.53, "Hf": 0.02, "Tl": 0.43, "Ho": 0.01}, "lowest_empty_state_shares": {"Si": 0.03, "O": 0.38, "Hf": 0.03, "Tl": 0.56, "Ho": 0.01}, "threshold_shift_V": -0.549, "largest_force_left_eV_per_angstrom": 0.68, "dopants": {"Ho": {"effective_coordination_number": 5.72, "oxygen_bond_angstrom": 2.265, "share_of_its_oxygens_on_Si": 0.65, "share_of_its_oxygens_on_Hf": 0.55}, "Tl": {"effective_coordination_number": 3.32, "oxygen_bond_angstrom": 2.645, "share_of_its_oxygens_on_Si": 0.8, "share_of_its_oxygens_on_Hf": 0.53}}, "Si_O_Si_bridges": 38, "oxygens_on_one_Si": 20, "O_O_bonds": 0}, "structure_from_the_learned_potentials": {"cell_angstrom": [10.5, 10.5, 29.0], "elements": "Si O O O O O Si O O O O O Si Si O Si O O O Si O O O Si O Si Si Si O O Si Si O Si Si Si O O O Si Si O Si O O Si O O O O O Si O Si O O O O Si O Si O Si O O O O O O O O O O O O O O O Hf Hf O O O O O Hf Hf Hf Hf O O O O O O O Hf O Hf Hf O Hf O Hf Hf O O O O O Hf O O O O O O Hf O O O Hf O O Hf Hf O Hf O O Hf O Hf Hf O Hf O O O O O O Hf Hf Tl O O Ho O Tl O Tl Ho Ho O Ho Tl O O O", "tags": "1101111100111111100001001000011101100010000010000010101010100010111001111112221212212121112122112122222122211121121221121211111222122122111222111111111111111111", "positions_angstrom": [[7.54, 1.424, 14.637], [8.285, 6.957, 11.676], [5.498, 1.942, 7.8], [5.544, 6.985, 11.387], [2.677, 6.062, 10.743], [3.678, 8.118, 9.767], [2.632, 6.953, 9.409], [1.197, 3.906, 18.651], [8.62, 5.064, 6.7], [3.021, 6.167, 8.006], [5.38, 1.692, 12.113], [8.233, 5.804, 9.263], [5.046, 8.354, 10.624], [0.112, 3.219, 11.259], [7.093, 4.947, 11.724], [1.641, 9.652, 15.763], [3.293, 3.286, 14.795], [2.45, 4.68, 5.797], [6.457, 4.384, 8.029], [3.416, 8.642, 6.261], [3.221, 0.674, 7.44], [9.592, 4.49, 11.058], [1.993, 8.897, 7.057], [6.089, 3.212, 6.978], [1.381, 10.327, 17.291], [8.752, 9.887, 7.322], [2.376, 6.126, 6.491], [6.188, 8.374, 7.812], [5.011, 3.895, 5.974], [3.858, 1.686, 9.917], [2.68, 4.758, 11.665], [2.974, 4.882, 14.791], [9.232, 0.253, 6.023], [8.397, 5.526, 10.836], [5.152, 10.241, 16.732], [0.744, 7.982, 7.584], [3.233, 3.182, 7.793], [9.786, 8.64, 7.495], [1.134, 7.568, 9.121], [7.53, 5.58, 7.816], [8.826, 3.444, 6.601], [0.48, 1.343, 7.64], [0.002, 1.269, 6.08], [3.533, 9.895, 5.231], [3.996, 3.823, 11.556], [3.462, 3.5, 6.193], [7.404, 2.807, 6.13], [4.726, 8.61, 7.194], [8.807, 0.345, 8.641], [3.287, 2.171, 5.286], [1.566, 3.824, 10.951], [3.953, 1.818, 8.342], [4.891, 9.434, 11.76], [2.821, 0.724, 5.834], [0.102, 2.718, 12.752], [9.991, 2.781, 5.674], [2.007, 5.262, 16.026], [9.069, 2.975, 8.143], [6.773, 6.508, 12.312], [6.768, 6.92, 7.394], [9.789, 1.638, 8.7], [0.836, 6.633, 6.653], [3.995, 2.175, 11.483], [7.237, 9.408, 7.148], [4.431, 5.54, 15.207], [10.281, 2.004, 10.195], [6.881, 0.126, 13.959], [3.229, 7.18, 5.58], [1.272, 0.677, 5.319], [6.828, 2.826, 14.281], [9.146, 1.293, 14.319], [6.149, 8.618, 9.417], [0.735, 1.556, 19.574], [8.799, 3.402, 18.136], [8.755, 1.704, 20.136], [9.958, 5.219, 23.72], [1.9, 5.225, 23.759], [7.468, 3.477, 21.951], [2.373, 8.527, 18.319], [0.752, 10.469, 23.34], [0.765, 2.104, 16.171], [9.995, 3.469, 21.763], [1.902, 8.718, 23.759], [6.22, 5.184, 19.706], [4.702, 5.231, 23.701], [10.063, 10.416, 19.713], [3.333, 8.724, 22.225], [10.091, 3.342, 19.659], [2.554, 5.262, 18.084], [3.77, 3.561, 17.787], [4.704, 1.73, 23.703], [0.802, 8.889, 19.533], [9.994, 6.971, 21.763], [4.743, 6.976, 21.743], [9.093, 0.272, 18.01], [6.112, 1.651, 19.889], [8.586, 5.227, 22.247], [1.215, 6.704, 18.576], [8.585, 1.727, 22.247], [0.753, 6.972, 23.342], [7.471, 6.979, 21.952], [5.993, 10.479, 23.335], [4.702, 8.728, 23.699], [9.827, 0.8, 16.207], [0.754, 3.47, 23.342], [2.214, 10.471, 21.941], [4.742, 3.474, 21.747], [3.502, 8.763, 20.058], [6.979, 5.128, 16.133], [3.597, 5.144, 19.987], [5.995, 3.478, 23.334], [6.276, 3.283, 17.947], [8.854, 8.728, 20.146], [7.142, 5.228, 23.764], [3.582, 1.757, 19.947], [2.217, 3.474, 21.945], [9.958, 8.727, 23.719], [5.843, 6.841, 15.797], [6.656, 6.832, 13.87], [1.904, 1.72, 23.759], [6.053, 8.692, 19.89], [5.995, 6.978, 23.332], [9.118, 5.22, 20.089], [6.274, 6.864, 17.771], [5.143, 6.979, 19.571], [7.564, 5.201, 18.125], [6.266, 0.062, 17.89], [3.334, 1.723, 22.227], [7.145, 1.73, 23.769], [7.467, 10.48, 21.953], [4.928, 3.406, 19.587], [7.142, 8.73, 23.765], [3.333, 5.226, 22.227], [5.042, 10.341, 19.677], [2.214, 6.974, 21.94], [8.585, 8.729, 22.246], [2.577, 10.462, 14.731], [8.99, 6.624, 17.923], [3.748, 6.986, 18.05], [4.741, 10.477, 21.746], [9.962, 1.72, 23.716], [9.993, 10.467, 21.76], [9.955, 7.118, 19.58], [7.516, 1.683, 18.402], [8.748, 4.358, 14.289], [2.928, 1.432, 12.43], [7.771, 1.492, 16.28], [5.371, 3.328, 15.896], [5.334, 8.879, 15.849], [10.414, 6.834, 15.75], [2.126, 8.198, 16.222], [8.936, 9.786, 12.661], [2.232, 1.866, 18.067], [1.629, 1.953, 14.09], [0.104, 9.732, 15.181], [4.689, 0.098, 13.529], [7.196, 2.314, 10.913], [4.934, 1.052, 15.802], [3.892, 10.098, 17.843], [2.442, 5.201, 13.246]]}, "structure_after_r2SCAN": {"cell_angstrom": [10.5, 10.5, 29.0], "elements": "Si O O O O O Si O O O O O Si Si O Si O O O Si O O O Si O Si Si Si O O Si Si O Si Si Si O O O Si Si O Si O O Si O O O O O Si O Si O O O O Si O Si O Si O O O O O O O O O O O O O O O Hf Hf O O O O O Hf Hf Hf Hf O O O O O O O Hf O Hf Hf O Hf O Hf Hf O O O O O Hf O O O O O O Hf O O O Hf O O Hf Hf O Hf O O Hf O Hf Hf O Hf O O O O O O Hf Hf Tl O O Ho O Tl O Tl Ho Ho O Ho Tl O O O", "tags": "1101111100111111100001001000011101100010000010000010101010100010111001111112221212212121112122112122222122211121121221121211111222122122111222111111111111111111", "positions_angstrom": [[7.735, 0.833, 14.288], [8.059, 6.685, 11.788], [5.498, 1.942, 7.8], [5.358, 7.009, 11.437], [2.643, 6.046, 10.745], [3.645, 8.092, 9.691], [2.594, 6.924, 9.403], [1.244, 3.146, 18.364], [8.62, 5.064, 6.7], [3.021, 6.167, 8.006], [4.991, 1.714, 12.427], [8.202, 5.82, 9.272], [5.006, 8.325, 10.532], [-0.06, 3.159, 11.245], [6.701, 4.784, 11.483], [1.749, 8.948, 15.306], [3.038, 2.657, 14.439], [2.45, 4.68, 5.797], [6.457, 4.384, 8.029], [3.416, 8.642, 6.261], [3.221, 0.674, 7.44], [9.202, 4.215, 11.069], [1.993, 8.897, 7.057], [6.089, 3.212, 6.978], [1.389, 9.522, 16.861], [8.752, 9.887, 7.322], [2.376, 6.126, 6.491], [6.188, 8.374, 7.812], [5.011, 3.895, 5.974], [3.983, 1.562, 9.896], [2.47, 4.669, 11.549], [2.808, 4.26, 14.559], [9.232, 0.253, 6.023], [8.115, 5.344, 10.805], [5.136, 9.635, 16.443], [0.744, 7.982, 7.584], [3.233, 3.182, 7.793], [9.786, 8.64, 7.495], [1.105, 7.551, 9.12], [7.53, 5.58, 7.816], [8.826, 3.444, 6.601], [0.48, 1.343, 7.64], [0.002, 1.269, 6.08], [3.533, 9.895, 5.231], [3.7, 3.652, 11.396], [3.462, 3.5, 6.193], [7.404, 2.807, 6.13], [4.726, 8.61, 7.194], [8.807, 0.345, 8.641], [3.287, 2.171, 5.286], [1.241, 3.969, 10.763], [3.953, 1.818, 8.342], [4.889, 9.568, 11.474], [2.821, 0.724, 5.834], [0.035, 2.742, 12.762], [9.991, 2.781, 5.674], [1.843, 4.572, 15.812], [9.069, 2.975, 8.143], [6.488, 6.252, 12.295], [6.768, 6.92, 7.394], [9.789, 1.638, 8.7], [0.836, 6.633, 6.653], [3.725, 2.015, 11.463], [7.237, 9.408, 7.148], [4.289, 4.788, 15.013], [10.217, 1.893, 10.226], [6.931, -0.292, 13.468], [3.229, 7.18, 5.58], [1.272, 0.677, 5.319], [7.041, 2.278, 14.1], [9.349, 0.633, 13.961], [6.189, 8.525, 9.412], [0.738, 0.766, 19.148], [8.802, 2.658, 17.772], [8.771, 0.927, 19.758], [9.97, 4.428, 23.349], [1.913, 4.434, 23.388], [7.481, 2.686, 21.58], [2.409, 7.789, 17.888], [0.765, 9.679, 22.969], [0.726, 1.337, 15.968], [10.008, 2.678, 21.392], [1.914, 7.928, 23.388], [6.212, 4.408, 19.343], [4.715, 4.44, 23.33], [10.065, 9.633, 19.349], [3.346, 7.933, 21.854], [10.1, 2.565, 19.286], [2.573, 4.473, 17.763], [3.78, 2.789, 17.422], [4.716, 0.94, 23.332], [0.835, 8.161, 19.081], [10.007, 6.18, 21.392], [4.756, 6.185, 21.372], [9.091, -0.559, 17.656], [6.151, 0.917, 19.544], [8.598, 4.436, 21.876], [1.335, 5.994, 18.247], [8.598, 0.936, 21.876], [0.766, 6.181, 22.971], [7.483, 6.188, 21.581], [6.006, 9.688, 22.964], [4.715, 7.937, 23.328], [9.898, -0.068, 15.882], [0.767, 2.68, 22.971], [2.227, 9.68, 21.57], [4.755, 2.683, 21.376], [3.53, 7.909, 19.622], [6.723, 4.484, 15.938], [3.618, 4.413, 19.614], [6.008, 2.687, 22.963], [6.285, 2.495, 17.555], [8.901, 7.913, 19.774], [7.155, 4.438, 23.393], [3.599, 0.985, 19.599], [2.23, 2.683, 21.574], [9.97, 7.936, 23.348], [5.521, 6.243, 15.82], [6.336, 6.31, 13.862], [1.917, 0.929, 23.388], [6.055, 7.99, 19.636], [6.008, 6.188, 22.96], [9.134, 4.443, 19.735], [6.412, 6.277, 17.59], [5.175, 6.279, 19.241], [7.561, 4.462, 17.801], [6.284, -0.679, 17.574], [3.347, 0.933, 21.856], [7.158, 0.939, 23.398], [7.48, 9.689, 21.582], [4.958, 2.638, 19.21], [7.155, 7.939, 23.394], [3.346, 4.435, 21.856], [5.066, 9.636, 19.339], [2.227, 6.183, 21.569], [8.598, 7.939, 21.875], [2.624, 9.93, 14.384], [9.075, 5.804, 17.568], [3.918, 6.224, 17.494], [4.754, 9.686, 21.375], [9.975, 0.93, 23.345], [10.006, 9.676, 21.389], [10.018, 6.336, 19.212], [7.551, 0.934, 18.02], [8.523, 4.13, 14.05], [2.499, 1.156, 12.034], [7.889, 0.631, 15.907], [5.305, 2.747, 15.537], [5.263, 8.297, 15.564], [10.427, 6.224, 15.409], [2.339, 7.524, 15.753], [8.944, 9.277, 12.003], [2.253, 1.081, 17.692], [1.327, 1.376, 13.8], [0.225, 8.983, 14.696], [4.642, -0.19, 13.4], [6.99, 1.813, 11.217], [4.97, 0.489, 15.576], [3.86, 9.5, 17.532], [2.261, 4.939, 13.153]]}, "notes_on_the_results": {"known_limit": "Where our DFT code holds a lanthanide's 4f shell in the core, it uses pslibrary's PAW files with an added f projector. That projector was set by agreement with VASP, so a repeat in VASP isn't wholly independent. "}, "run_times": ["melt and quench of 2 cells with the learned potential PET-MAD, 64 runs (160 atoms): 2,707 to 10,926 s each on 4 vCPUs (AMD EPYC, Intel Xeon).", "r²SCAN relaxation in our DFT code, 126 runs (160 atoms): 123 to 1,698 s each on 16 vCPUs (AMD EPYC, Intel Xeon).", "HSE06 single point in our DFT code, 4 runs (160 atoms): 469 to 783 s each on 16 vCPUs (AMD EPYC, Intel Xeon)."]}